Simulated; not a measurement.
{"formula": "LaIrP", "space_group": "P2_13", "property": "optical response and colour of a metal", "method": {"name": "r²SCAN", "program": "dft", "known_error": "In our tests on 21 metals, its reflectance near 633 nm missed the measured one by 4 percentage points in the median, but by 19 to 28 in copper, TiN and AuAl₂, and in an earlier test by 38 in VN."}, "notes": ["The spectrum is that of independent particles, without local fields or spin–orbit coupling. The free electrons' damping isn't calculated, but taken as 0.1 eV. The transitions between bands are smeared by 0.1 eV, and their lifetimes, which would smooth peaks and dips, are left out.", "A reflectance is a flat surface's at normal incidence, and the colour is that of its mirror reflection in daylight. They and ε are means over polarisations. The film is free-standing and has that mean ε, and the sunlight is AM1.5G. The sphere is far smaller than the wavelength, and a value for a range is a mean over photon energy.", "r²SCAN misplaces the f levels of La, so the transitions from or to them are unreliable.", "The lowest plasmon is taken as the first energy at which ε₁ rises through zero with an ε₂ under 2, or under 5 if that zero is sharp. The strongest peak of energy loss can lie far higher. Over 8 eV ε₁ often grazes zero, so the plasmon can be many eV wide, and another zero could have counted. Its energy hasn't been tested against measurement."], "structure": {"cell": {"a": 6.31}, "sites": [["La", "4a", 0.0979, 0.0979, 0.0979], ["Ir", "4a", 0.4168, 0.4168, 0.4168], ["P", "4a", 0.8255, 0.8255, 0.8255]], "relaxed_in": "r²SCAN", "starting_structure": "a calculated one from the Alexandria database"}, "values": {"unscreened_plasma_energy_of_free_electrons_eV": 1.59, "lowest_plasmon_eV": 15.12, "interband_onset_eV": null, "reflectance_percent": {"450 nm": 46, "550 nm": 53, "633 nm": 53, "650 nm": 53}, "permittivity_at_633_nm": {"ε1": 8.0, "ε2": 24}, "interband_ε2": {"0.5 eV": 37, "0.75 eV": 23, "1 eV": 22, "1.25 eV": 18, "1.5 eV": 17, "2 eV": 24, "3 eV": 13, "5 eV": 9.1}, "colour_CIELAB": {"L*": 78, "a*": -3, "b*": 6, "C*": 6}, "sunlight_absorbed_by_an_opaque_piece_percent": 50, "daylight_through_a_10_nm_film_percent": 20, "absorption_of_a_small_sphere_in_water_um2_per_um3": {"400 to 700 nm": 14, "700 to 1350 nm": 3.9}, "mean_interband_ε2_from_800_to_2500_nm": 22}, "ground_state": {"method": "r²SCAN", "program": "dft", "energy_above_hull_meV_per_atom": 0, "magnetic_order": "none"}, "notes_on_the_results": {"notes": ["The mean ε₁ first rises through zero at 0.19 eV, but with an ε₂ of 65 that is too damped to count as a plasmon. The lowest zero that is sharp, or has little loss, is the plasmon at 15.12 eV.", "Up to 8 eV, the mean ε₂ of the transitions between bands has a local peak of 26 at 1.9 eV. It is already over 1 at 0.3 eV, the lowest energy that is looked at, so no onset is given. A clear window, in which it stays under 1 just above the plasmon, is looked for only where the plasmon lies under 5 eV.", "The absorption of a small sphere of it in water has no strong, clear peak between 0.5 and 5 eV, but rises to 50 μm² per μm³ by 5 eV. The sphere's plasmon needs ε₁ near −3.5 and a small ε₂."]}, "run_times": {"this_property": ["r²SCAN single point with independent-particle optics (12 atoms, 250 k-points, 208 bands, k·p interpolation between the k-points): 90 s on 4 vCPUs (AMD EPYC)."]}}